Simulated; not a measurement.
{"formula": "K2Ac2NpS6", "space_group": "C2/m", "property": "relaxed structure and formation energy", "method": {"name": "r²SCAN+rVV10", "program": "dft", "known_error": "On compounds of Pa to Cm in our tests, with or without rVV10, it missed over 50 measured formation enthalpies by 0.07 to 0.08 eV per atom and 147 volumes by 2.2% on average."}, "notes": ["A learned potential took the relaxation's first steps, and DFT finished it. No distortion of lower symmetry was looked for, except any that an order of spins or orbitals brings, so the crystal may be unstable against one.", "The values with spin–orbit coupling rest on a further run, with no atom moved and the spins started along c. All the others leave it out. With Pa to Cm we haven't tested the coupling's effect on the formation energy against measurement, and it can differ much between functionals and between programs.", "The hull is built from a list of measured and predicted phases of these elements, in the same method. Most of those were relaxed by a learned potential and then loosely by DFT, which in a few left the potential's cell as it was.", "In our tests the cohesive energies of Th to Cm missed by up to 1 eV per atom.", "A label such as S1 counts that element's sites, in the structure's order.", "The formation energy is relative to bcc K, fcc Ac, α-Np and orthorhombic S₈.", "Our list of phases has no other structure of this formula, so none was compared.", "A partly filled 5f shell has several states in r²SCAN, and a calculation can end in one that is up to 0.1 eV per atom above the lowest, with another gap and another ranking of the magnetic orders.", "The moments on neptunium are the spins alone, without the orbital moment, which opposes the spin and is usually as large or larger. The real moments on neptunium, and their order, may be quite different, or they may vanish.", "Actinium and neptunium have no stable isotopes, so this crystal is radioactive.", "With spin–orbit coupling a gap in r²SCAN+rVV10 is usually too narrow, so it needn't be nearer the real one than the gap without.", "r²SCAN+rVV10 can choose the wrong magnetic order, or give one to a crystal that really has none."], "caution": "Some of these results are doubtful; see the notes after them.", "structure": {"cell": {"a": 7.508, "b": 12.766, "c": 7.692, "beta": 108.73}, "sites": [["K", "4g", 0, 0.1699, 0], ["Ac", "4h", 0, 0.3353, 0.5], ["Np", "2c", 0, 0, 0.5], ["S", "4i", 0.2318, 0, 0.2943], ["S", "8j", 0.221, 0.1564, 0.7049]], "relaxed_in": "r²SCAN+rVV10", "before_relaxation": {"source": "a calculated one from the Alexandria database", "space_group": "C2/m", "cell": {"a": 7.534, "b": 12.838, "c": 7.864, "beta": 108.04}, "sites": [["K", "4g", 0, 0.167, 0], ["Ac", "4h", 0, 0.3351, 0.5], ["Np", "2c", 0, 0, 0.5], ["S", "4i", 0.235, 0, 0.3003], ["S", "8j", 0.2173, 0.1566, 0.6986]]}}, "values": {"formation_energy_eV_per_atom": -2.058, "energy_above_hull_meV_per_atom": 85, "cohesive_energy_eV_per_atom": 5.05, "band_gap_eV": 1.44, "gap_is_direct": true, "least_direct_gap_eV": 1.44, "density_g_per_cm3": 4.57, "volume_Å3_per_atom": 31.74, "magnetic_order": "ferromagnetic", "kind_of_order_is_decided_in_this_method": false, "net_moment_μB_per_formula_unit": 3.0, "formation_energy_with_spin_orbit_eV_per_atom": -2.054, "band_gap_with_spin_orbit_eV": 1.29, "dimensions_of_bonding": 3, "is_polar": false, "nearest_neighbours_Å": {"Np–S": 2.7, "Ac–S": 2.96, "K–S": 3.21}, "neighbours": {"K": "6 S (2 at 3.21, 2 at 3.22 and 2 at 3.38 Å) [KS₆ octahedron, angles 76 to 100°]", "Ac": "6 S (2 at 2.96, 2 at 2.99 and 2 at 3.00 Å) [AcS₆ octahedron, angles 78 to 99°]", "Np": "6 S (2 at 2.70 and 4 at 2.75 Å) [NpS₆ octahedron, angles 87 to 93°]", "S1": "1 Np at 2.70 Å, 2 Ac at 2.99 Å and 2 K at 3.21 Å", "S2": "1 Np at 2.75 Å, 2 Ac at 2.96 and 3.00 Å and 2 K at 3.22 and 3.38 Å"}, "lowest_mixture_of_other_formulas": [{"formula": "K2NpS3", "space_group": "C2/m", "share_of_atoms": 0.455, "formation_energy_eV_per_atom": -1.769, "structure_is_from": "Alexandria"}, {"formula": "KAc5S8", "space_group": "I-4", "share_of_atoms": 0.424, "formation_energy_eV_per_atom": -2.478, "structure_is_from": "OQMD"}, {"formula": "Ac2NpS5", "space_group": "Pnma", "share_of_atoms": 0.121, "formation_energy_eV_per_atom": -2.372, "structure_is_from": "Alexandria"}], "energy_above_that_mixture_meV_per_atom": 85}, "notes_on_the_results": {"notes": ["Another state ties with parallel spins, which are shown by convention.", "Through its 6 S, Ac shares edges with 3 Ac and 3 Np. Through its 6 S, Np shares edges with 6 Ac. That count leaves out K.", "The magnetic order is undecided, since the lowest states are too close to rank with confidence. The spins lie 7.4 Å or more apart and hardly couple, so they would be paramagnetic at all but the lowest temperatures.", "The gap depends on the order: in r²SCAN+rVV10 and on the same k-points, another state, with opposed spins and no net moment, has a gap that is 0.12 eV wider.", "The band gap is direct, at the zone-boundary point k = (0, 1, 0.5). Both edges of the gap belong to the majority spin. The conduction bands are as low at the zone-boundary point k = (0.5, 0.5, −0.5), to within 0.01 eV. r²SCAN puts the filled 5f levels of neptunium too high and the empty ones too low, so the real gap may be much wider than r²SCAN's. Here k is in the reciprocal axes of the conventional cell."]}, "run_times": {"relaxation_and_ground_state": ["The learned potential PET-OMat, first guess at the structure, which DFT may not use (11 atoms): 9 s on 4 vCPUs (AMD EPYC).", "r²SCAN+rVV10 single point, 8 runs (11 atoms): from 26 s (3×3×3 k-mesh, light settings) to 6.6 min (3×3×3 k-mesh, spin-polarised) on 4 vCPUs (Intel Xeon), summing to 23 min.", "r²SCAN+rVV10 single point, 8 runs (spin-polarised): from 1.8 min (22 atoms, 15 k-points, light settings) to 4.9 min (22 atoms, 18 k-points, light settings) on 16 vCPUs (Intel Xeon), summing to 26 min.", "r²SCAN+rVV10 relaxation (11 atoms, 3×3×3 k-mesh, spin-polarised, 7 steps): 3.2 min on 16 vCPUs (Intel Xeon).", "r²SCAN+rVV10 single point with band energies, 4 runs (11 atoms, spin-polarised): from 99 s (3×3×3 k-mesh, bands at 11 k-points) to 4.5 min (150 k-points, bands at 78 k-points) on 16 vCPUs (Intel Xeon), summing to 14 min.", "r²SCAN+rVV10+SOC single point with band energies, 2 runs (11 atoms, 3×3×3 k-mesh): 3.2 min (bands at 11 k-points) and 11 min (with a search for the band edges over many further k-points) on 16 vCPUs (Intel Xeon).", "Together these used 17 vCPU-hours."]}}